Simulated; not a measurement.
{"formula": "Yb2CdS4", "space_group": "Fd-3m", "property": "an insulator's band gap by Slater's half-occupation idea, a semilocal stand-in for GW", "method": {"name": "the DFT-1/2 method, starting from the crystal as relaxed in r²SCAN", "program": "VASP 6.6.1; Quantum ESPRESSO 7.5 for the free atoms' tabulated potentials", "run_in": "PBEsol-1/2", "in_general": "Ferreira, Marques and Teles's method (2008) adds to PBEsol the change in an atom's potential on losing half an electron, cut off to give the widest gap. It is self-consistent, without spin–orbit coupling. Against Tran and Blaha's measured gaps (2017), ours average 0.3 eV too wide for 32 semiconductors (at worst 1.0), and too narrow for five wide-gap oxides (0.5), seven wide-gap halides (1.0), and copper(I) oxide and halides (0.9). Quantum ESPRESSO's atomic code gives that change in the potential, and VASP the levels. Our own scripts trim the change, add it to the PAW data, choose the shells and radii, and find the band edges.", "caveats": ["The method is poor for magnets. In our tests the gaps of Fe₂O₃, MnO and NiO lay 0.6, 1.6 and 3.3 eV under the measured ones, Cr₂O₃'s wasn't widened, and CoO's and EuO's stayed closed. Both spins have the same correction here, but Doumont, Tran and Blaha (2019) did little better on the first five with one that depends on the spin. It can also err the other way: ferromagnetic GdN got a least direct gap of 1.9 eV, for a measured optical gap of 0.9 (Trodahl et al., 2007).", "The ground state's runs didn't search the filling of the open d or f shell, so a state of lower energy, perhaps with a gap, may have been missed.", "Its base functional and its rule for d shells were kept here partly because the alternatives overshot measured gaps further, and this crystal may have been among those compared."]}, "notes": ["The method is poor for magnets. In our tests the gaps of Fe₂O₃, MnO and NiO lay 0.6, 1.6 and 3.3 eV under the measured ones, Cr₂O₃'s wasn't widened, and CoO's and EuO's stayed closed. Both spins have the same correction here, but Doumont, Tran and Blaha (2019) did little better on the first five with one that depends on the spin. It can also err the other way: ferromagnetic GdN got a least direct gap of 1.9 eV, for a measured optical gap of 0.9 (Trodahl et al., 2007)."], "caution": "Some of these results are doubtful; see the notes after them.", "values": {"band_gap_in_PBEsol-1/2_in_eV": 0, "excess_of_the_least_direct_gap_over_the_band_gap_in_PBEsol-1/2_in_eV": null}, "structure": {"origin_choice": 2, "cell": {"a": 11.12}, "sites": [["Yb", "16c", 0, 0, 0], ["Cd", "8b", 0.375, 0.375, 0.375], ["S", "32e", 0.2424, 0.2424, 0.2424]], "relaxed_in": "r²SCAN", "starting_structure": "a calculated one from the Materials Project"}, "notes_on_the_results": {"notes": ["Band gap in PBEsol-1/2, by VASP, on the structure and in the magnetic order that r²SCAN gave: none, as the valence and conduction bands overlap, by at least 0.25 eV. It began from free atoms with the ground state's moments, so a shell that has a choice of orbitals may have filled others than the ground state's.", "In plain PBEsol, the valence top's projection on the atoms' orbitals is 52% Yb f and 45% S p. Half an electron was taken from S 3p.", "The radii were scanned on a coarser k-mesh, where plain PBEsol gives no gap, and its bands overlap by at least 0.50 eV. With S 3p's potential cut off at any of 7 radii from 0.49 to 2.37 Å, there is no gap. With Yb 4f's potential cut off at any of 10 radii from 0.43 to 2.84 Å, there is no gap, so it was left out.", "With the correction, the projection is 68% Yb f and 29% S p at the valence top, and 92% Yb f at the conduction bottom. Both edges have much Yb f in them. The correction lowers all of a shell's orbitals alike, so the method is unreliable for such a gap.", "Band gap in r²SCAN itself, by our DFT code in the ground state: none, as the valence and conduction bands overlap, by at least 0.15 eV.", "Moments within atomic spheres in PBEsol-1/2: Yb 0.72 μB (r²SCAN has 0.76)."], "on_the_method": {"caveats": ["Band gap in PBEsol-1/2, by VASP, on the structure and in the magnetic order that r²SCAN gave: none, as the valence and conduction bands overlap, by at least 0.25 eV. It began from free atoms with the ground state's moments, so a shell that has a choice of orbitals may have filled others than the ground state's.", "With the correction, the projection is 68% Yb f and 29% S p at the valence top, and 92% Yb f at the conduction bottom. Both edges have much Yb f in them. The correction lowers all of a shell's orbitals alike, so the method is unreliable for such a gap."]}}, "run_times": {"this_calculation": ["VASP, PBEsol-1/2 ground state and band-edge search, with the coarser runs that choose the correction (14 atoms, 75 k-points, spin-polarised): 3.3 h on 16 vCPUs (Intel Xeon)."]}}